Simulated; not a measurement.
{"formula": "Mn11Si5", "space_group": "Pm-3m", "property": "magnetic moments under pressure", "method": {"name": "r²SCAN, from cells of slightly less and more volume with the shape and atoms relaxed, at 0 K", "program": "dft", "known_error": "In our tests of r²SCAN on three strongly magnetic metals, the net moment's fall with pressure was within 12% of the measured one in two of them, but three times too small in YFe₂, and in 29 crystals whose d ln m/d ln V was 1 or more, another meta-GGA found no magnetic order in half, and typically differed by a factor of two in the rest."}, "notes": ["r²SCAN can give V, Cr or Mn moments that are too large, or that the real metal lacks, and may then make it far too soft. In one test, on ten metals in which a third or more of the atoms were of those elements and had at least 1 μB, three bulk moduli were 24 to 43% below the measured ones, and the rest within 18%.", "The remaining notes are on the crystal's structure and ground state.", "r²SCAN can give a metal moments that are too large, or that the real one lacks, and can choose the wrong order.", "r²SCAN's large moments on Mn made several metals' volumes over 5% too large in our tests."], "values": {"log_moment_slope_with_log_volume": 1.5, "hydrostatic_bulk_modulus_GPa": 213}, "structure": {"cell": {"a": 5.622}, "sites": [["Mn", "3c", 0, 0.5, 0.5], ["Mn", "8g", 0.2461, 0.2461, 0.2461], ["Si", "1a", 0, 0, 0], ["Si", "1b", 0.5, 0.5, 0.5], ["Si", "3d", 0.5, 0, 0]], "relaxed_in": "r²SCAN", "starting_structure": "a guess, made by putting other elements into another crystal's structure, and relaxing or resizing it with learned potentials"}, "ground_state": {"method": "r²SCAN", "program": "dft", "energy_above_hull_meV_per_atom": 129, "magnetic_order": "ferrimagnetic"}, "notes_on_the_results": {"notes": ["With 2% less and more volume (steps of 0.02 in ln V), and the shape and atoms relaxed, in the same magnetic order, the pressure changes by +4.49 and −4.05 GPa, which is a bulk modulus of 213 GPa.", "The integral of the spin density's size, which is 1.19 μB per atom, changes by −2.97% when squeezed and by +3.02% when stretched, so d ln m/d ln V is 1.50. The net moment changes by +0.001 and 0.000 μB per formula unit."]}, "run_times": {"this_property": ["r²SCAN relaxation in a fixed cell, 3 runs (16 atoms, 500 k-points, spin-polarised): from 10 s (1 step) to 19 s (3 steps) on 16 vCPUs (AMD EPYC), summing to 47 s."]}}